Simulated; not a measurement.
{"formula": "FeBO3", "space_group": "R-3c", "property": "relaxed structure and ground state", "method": {"name": "RPBE", "program": "dft", "in_general": "The crystal is relaxed with density functional theory in a plane-wave PAW code, using RPBE, a GGA functional, with spin. DFT starts from a learned potential's guess (PET-MAD or PET-OMat) where that lies near the starting structure, and from the starting structure too where the guess goes far. A few collinear magnetic orders are tried wherever a moment survives, and the relaxation keeps the starting symmetry unless such an order lowers it. All this is at 0 K, for perfectly ordered crystals, without zero-point energy, spin–orbit coupling, a Hubbard U or long-range dispersion forces."}, "values": {"volume_Å3_per_atom": 9.49, "density_g_per_cm3": 4.01, "formation_energy_eV_per_atom": -1.649, "band_gap_eV": 0.93, "least_direct_gap_eV": 0.93, "magnetic_order": "antiferromagnetic", "net_spin_moment_μB_per_formula_unit": 0.0, "largest_atomic_spin_moment_μB": 3.79}, "structure": {"cell": {"a": 4.699, "c": 14.899}, "sites": [["Fe", "6b", 0, 0, 0], ["B", "6a", 0, 0, 0.25], ["O", "18e", 0.2964, 0, 0.25]], "relaxed_in": "RPBE", "starting_structure": "a measured one from the Crystallography Open Database", "before_relaxation": {"space_group": "R-3c", "cell": {"a": 4.626, "c": 14.493}, "sites": [["Fe", "6b", 0, 0, 0], ["B", "6a", 0, 0, 0.25], ["O", "18e", 0.2981, 0, 0.25]]}}, "measured": ["Measured at an unlisted temperature: a = 4.626 Å and c = 14.493 Å (Diehl, Solid State Communications, 1975; COD 1511131). The relaxed volume is 6.1% larger. In the measured cell, the relaxed fractional coordinates put every atom within 0.01 Å of its measured place."], "notes_on_the_results": {"notes": ["Relaxed FeBO₃: space group R-3c, 10 atoms in the primitive cell, 9.49 Å³ per atom, 4.01 g/cm³", "Neighbours: Fe has 6 O at 2.07 Å [FeO₆ octahedron]. B has 3 O at 1.39 Å. O has 1 B at 1.39 Å and 2 Fe at 2.07 Å. The shortest Fe–Fe distance is 3.68 Å.", "Formation energy: −1.649 eV per atom, from ferromagnetic bcc Fe (space group Im-3m), α-rhombohedral B (space group R-3m) and O₂ molecules.", "Magnetism: antiferromagnetic, with no net moment. Spins are opposed in all of the Fe–Fe pairs at 3.68 Å and in none at 4.70 Å. The spins form alternating (001) layers, 2.5 Å apart. The moments within atomic spheres, whose radii are about 0.4 of each atom's shortest bond and so grow with it, are Fe ±3.79 μB.", "This is the lowest state found from seven collinear starts. On the structure relaxed from parallel spins, rougher runs with fewer k-points give the states these energies in meV per Fe, by the share of Fe–Fe pairs that are opposed: this order (all at 3.70 Å and none at 4.73 Å), −211; 2/3 at 3.70 Å and 2/3 at 4.73 Å, −147; half at 3.70 Å and 2/3 at 4.73 Å, −131; half at 3.70 Å and none at 4.73 Å, −119; parallel, 0. With each relaxed and with the full k-points, this state lies 219 meV per Fe below parallel spins. The list leaves out further states, from −101 up. In the list, the state at 0 is a metal.", "Band gap (RPBE): 0.93 eV, direct, at the zone-boundary point k = (0.5, 0, 0.5). Here k is in the reciprocal axes of the conventional cell."]}, "run_times": {"this_calculation": ["RPBE single point, 10 runs: from 6 s (10 atoms, 100 k-points, spin-polarised) to 16 s (10 atoms, 1,024 k-points, spin-polarised) on 4 vCPUs, summing to 1.7 min.", "RPBE relaxation, 2 runs (10 atoms, spin-polarised, 6 steps): 6 s (448 k-points) and 6 s (200 k-points) on 16 vCPUs (AMD EPYC).", "RPBE single point with band energies (10 atoms, 448 k-points, bands at 271 k-points, spin-polarised): 10 s on 16 vCPUs (Intel Xeon).", "RPBE single point with band energies (10 atoms, 448 k-points, bands at 9 k-points, spin-polarised): 10 s on 4 vCPUs (Intel Xeon).", "Together these used 13 vCPU-minutes."]}}